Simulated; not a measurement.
{"formula": "Bi4Se3S3", "space_group": "Pmc2_1", "property": "point defect", "of": {"defect": "Pm on Bi's site", "site": ["Bi", "2b", 0.5, 0.4215, 0.9702]}, "method": {"name": "r²SCAN+rVV10 supercell at one k-point, searched from several starting structures in PBEsol, corrected for its size, and set against HSE06's band edges, with the 4f electrons of Pm held in the core, as many as Pm³⁺ has", "program": "VASP 6.6.1, with our DFT code for the band edges and the permittivity, and pydefect 0.10.1 for the correction", "known_error": "This sort of defect wasn't checked systematically, but donors' levels deeper than 0.1 eV were 0.4 eV from measured ones on average, and anion vacancies' 0.6 eV; any level at which the 4f shell of Pm gains or loses an electron is missing, and so is any charge that needs one; formation energies were 0.5 eV off for Schottky and Frenkel pairs, nearly all in halides, and a like calculation of neutral oxygen vacancies was 0.8 eV off."}, "notes": ["Charges from +2 to −2 were calculated, in a supercell of 60 atoms whose images lie 11.3 Å apart. There, at one mean-value k-point, away from Γ, VASP relaxed 19 defect structures with PBEsol, and then, with r²SCAN+rVV10, the best at each charge that the defect held. A relaxation stops, often at its first step in the second functional, once it is predicted to gain under 4 meV more in the first or 8 meV in the second, and that gain is counted. One that runs out of steps may have up to 50 meV left. The size correction (after Kumagai and Oba) uses a static permittivity of 20 to 107 by axis. Of three sites it is on the one that is lowest at a charge of 0, by 0.00 and 0.25 eV in PBEsol. Its other charges were started only there, and on another site its levels may differ. Of the four sites that Bi has, only three were calculated.", "The 4f electrons of Pm are held in the core, so any band edge, level or trapping that they would bring is left out.", "An electron that might trap itself beside it wasn't sought. Only the nearest neighbours are listed, so longer bonds may be left out.", "The remaining notes are on the crystal's structure and ground state.", "Without spin–orbit coupling, the gap in r²SCAN+rVV10 of a compound of Pb, Bi or Po can be far wider than the real one, as it is in PbTe and Bi₂Te₃.", "With spin–orbit coupling a gap in r²SCAN+rVV10 is usually too narrow, so it needn't be nearer the real one than the gap without."], "structure": {"cell": {"a": 4.062, "b": 11.312, "c": 11.572}, "sites": [["Bi", "2a", 0, 0.0877, 0], ["Bi", "2a", 0, 0.2911, 0.3265], ["Bi", "2b", 0.5, 0.2114, 0.6505], ["Bi", "2b", 0.5, 0.4215, 0.9702], ["Se", "2a", 0, 0.0469, 0.7099], ["Se", "2a", 0, 0.3846, 0.5433], ["Se", "2b", 0.5, 0.1177, 0.4337], ["S", "2a", 0, 0.3075, 0.8651], ["S", "2b", 0.5, 0.1991, 0.1063], ["S", "2b", 0.5, 0.4456, 0.2738]], "relaxed_in": "r²SCAN+rVV10", "starting_structure": "a calculated one from the Materials Project"}, "values": {"host_band_gap_eV": 1.68, "stable_charges": [0], "transition_levels": [], "formation_energy_with_fermi_level_at_valence_band_top_eV": {"+2": 0.5, "0": 0.27}, "formation_energy_with_fermi_level_in_mid_gap_eV": 0.27, "growth_for_these_energies": {"favours_the_defect": "most", "chemical_potentials_from_elements_at_0_K_eV": {"Pm": -5.64, "Bi": -0.7}, "in_equilibrium_with": ["the phases into which the crystal would decompose, in its place", "solid Bi₂S₃ from the Materials Project", "solid Pm₂S₃ (structure by analogy)"]}}, "ground_state": {"method": "r²SCAN+rVV10", "program": "our DFT code", "energy_above_hull_meV_per_atom": 11, "magnetic_order": "none"}, "notes_on_the_results": {"notes": ["Aligned by the mean electrostatic potential, HSE06's valence-band top lies 0.23 eV below r²SCAN+rVV10's, and its conduction-band bottom 0.08 eV above r²SCAN+rVV10's, whose gap is 1.38 eV with the supercell's settings. These values leave out spin–orbit coupling, which narrows the ground state's gap by 0.51 eV. Unless it is said below, a deep level stays put while those edges move, so its depth changes by that edge's shift.", "The defect is neutral at every Fermi level, with no level in the gap. No positive state was found to be stable in the gap (though the crossing (+2/0) lies only 0.12 eV inside the valence band).", "At a charge of 0, it has 5 S at 2.80 to 3.08 Å and 2 Se at 3.01 Å, where Bi had 4 S at 2.70 to 2.97 Å and 2 Se at 3.11 Å, and lies 0.3 Å off the site.", "At a charge of +2 it or the atoms near it can rearrange, but the best such structure that was found misses being stable by 0.23 eV where it comes nearest: it has 5 S at 2.79 to 2.98 Å and 2 Se at 2.93 Å, where Bi had 4 S at 2.70 to 2.97 Å and 2 Se at 3.11 Å, and lies 0.7 Å off the site, and one S atom has moved 1.8 Å off its site, and two S have formed a bond of 2.09 Å.", "These energies put the crystal 11 meV per atom above its competing phases of other formulas, which is within the functional's error, so it is taken as level with them, which narrows the chemical potentials' range or fixes them."]}, "run_times": {"this_property": ["Our DFT code, r²SCAN single point, 2 runs (20 atoms): 25 s (20 k-points) and 49 s (84 k-points) on 4 vCPUs (AMD EPYC).", "Our DFT code, r²SCAN single point with band energies, 2 runs (20 atoms, 20 k-points): 19 s (bands at 18 k-points) and 28 s (bands at 59 k-points) on 16 vCPUs (AMD EPYC).", "Our DFT code, r²SCAN single point with band energies, 2 runs (20 atoms): 31 s (20 k-points, bands at 7 k-points) and 41 s (63 k-points, bands at 4 k-points) on 4 vCPUs (AMD EPYC).", "Our DFT code, HSE06 single point with band energies (20 atoms, 32 k-points, bands at 3 k-points): 3.5 min on 32 vCPUs (AMD EPYC).", "Our DFT code, r²SCAN DFPT Γ-point phonons, permittivity and Born charges with their ground state (20 atoms, 40 k-points, further k-points of its own for the field's response): 5.7 min on 16 vCPUs (AMD EPYC).", "pydefect, finite-size charge corrections, 14 runs: 2 to 5 s each on 4 vCPUs (Intel Xeon), summing to 42 s.", "Its runs, timed or not, include those on the perfect crystal, and any on an element, but not those behind its hull of competing phases."]}}